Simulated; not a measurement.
{"formula": "Ba6RhO2", "space_group": "P-1", "property": "Bader charges", "method": {"name": "r²SCAN+rVV10, with Bader's analysis of the density", "program": "our DFT code", "known_error": "In our tests on over 100 crystals, our DFT code's and VASP's mean charges of an element differed by 0.01 e in the median, and by about 0.3 e at most, in perchlorates, where our DFT code's match a calculation with all the electrons."}, "notes": ["Sites are numbered by element in the order of the structure's list, and are given only where an element's atoms differ by 0.05 e or more.", "A Bader charge is not an oxidation state: in a salt it's usually smaller, and in an alloy it also counts how the atoms share the space.", "Our own script averages the atoms' charges, and gives any maximum of the density on a bond between two like atoms of a non-metal or metalloid to those atoms.", "Electrons between the atoms, as in an electride, count as an atom's unless the density has a maximum there."], "caution": "The crystal's structure or ground state is in some doubt; see the notes after the results.", "structure": {"cell": {"a": 7.625, "b": 8, "c": 13.104, "alpha": 97.69, "beta": 90.47, "gamma": 93.42}, "sites": [["Ba", "2i", 0.1013, 0.2259, 0.4726], ["Ba", "2i", 0.1501, 0.3002, 0.1279], ["Ba", "2i", 0.171, 0.1149, 0.8192], ["Ba", "2i", 0.3264, 0.6825, 0.6991], ["Ba", "2i", 0.3442, 0.8179, 0.0101], ["Ba", "2i", 0.3924, 0.8182, 0.3873], ["Rh", "2i", 0.2542, 0.9641, 0.5816], ["O", "2i", 0.1571, 0.8076, 0.8466], ["O", "2i", 0.3248, 0.1293, 0.9985]], "relaxed_in": "r²SCAN+rVV10", "starting_structure": "a calculated one from the Alexandria database"}, "values": {"mean_charges_e": {"Ba": 0.8, "Rh": -1.85, "O": -1.47}, "charges_of_unlike_sites_e": {"Ba1": 0.5, "Ba2": 0.73, "Ba3": 1.06, "Ba4": 0.75, "Ba5": 1.16, "Ba6": 0.6}, "mean_basin_volumes_Å3": {"Ba": 51.7, "Rh": 43.3, "O": 20.8}}, "ground_state": {"method": "r²SCAN+rVV10", "program": "our DFT code", "energy_above_hull_meV_per_atom": 95, "magnetic_order": "none", "kind_of_order_is_decided_in_this_method": false}, "notes_on_the_results": {"notes": ["The remaining notes are on the crystal's structure and ground state.", "A rougher run with a net moment of 2 μB held in the primitive cell lay 7.5 meV per atom lower, so a state with moments probably lies lower."]}, "run_times": {"this_property": ["Our DFT code, r²SCAN+rVV10 single point with Bader charges (18 atoms, 120 k-points): 26 s on 16 vCPUs (AMD EPYC)."]}}